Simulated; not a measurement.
{"formula": "Ag2CdGeTe2Se2", "space_group": "Fmm2", "property": "band gap", "method": {"name": "HSE06, without phonons or spin–orbit coupling, but for the values that name the coupling", "program": "dft", "known_error": "In our tests on 80 compounds of Cu or Ag, HSE06 missed the measured gap by 0.35 eV on average, and was usually too narrow."}, "notes": ["The change that spin–orbit coupling makes to the gap is from HSE06 made self-consistent with it.", "The remaining notes are on the crystal's structure and ground state.", "r²SCAN+rVV10 puts Cu's and Ag's filled d levels too high, so such a compound's gap is typically 0.6 to 1.1 eV too narrow, and can close."], "caution": "Some of these results are doubtful; see the notes after them.", "values": {"band_gap_eV": 0.48, "gap_type": "direct", "valence_top_at": "Γ", "conduction_bottom_at": "Γ", "least_direct_gap_eV": 0.48, "band_gap_with_spin_orbit_eV": 0.38, "least_direct_gap_with_spin_orbit_eV": 0.38}, "structure": {"cell": {"a": 8.509, "b": 8.783, "c": 12.304}, "sites": [["Ag", "8b", 0.25, 0.25, 0], ["Cd", "4a", 0, 0, 0.228], ["Ge", "4a", 0, 0, 0.7314], ["Te", "8c", 0, 0.2349, 0.8582], ["Se", "8d", 0.2265, 0, 0.6141]], "relaxed_in": "r²SCAN+rVV10", "starting_structure": "a calculated one from the Open Quantum Materials Database"}, "ground_state": {"method": "r²SCAN+rVV10", "program": "dft", "energy_above_hull_meV_per_atom": 44, "band_gap_eV": 0.0, "band_gap_with_spin_orbit_eV": 0.0, "magnetic_order": "none"}, "notes_on_the_results": {"notes": ["In so narrow a gap the coupling may have inverted the bands, which this calculation doesn't check."]}, "run_times": {"this_property": ["HSE06 single point with band energies, 4 runs (8 atoms, bands at 4 k-points): from 34 s (45 k-points) to 49 s (75 k-points) on 16 vCPUs (AMD EPYC), summing to 2.7 min.", "HSE06 single point, 2 runs (8 atoms): 34 s (45 k-points) and 68 s (75 k-points) on 16 vCPUs (AMD EPYC).", "HSE06+SOC single point with band energies, 3 runs (8 atoms, 45 k-points): from 2.8 min (bands at 1 k-point) to 3.8 min (bands at 4 k-points) on 32 vCPUs (AMD EPYC), summing to 10 min.", "Together these used 6.7 vCPU-hours."]}}